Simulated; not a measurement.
{"material": "amorphous Hf₀.₈Al₀.₂O₁.₉ on Ge", "family": "amorphous insulators on silicon, germanium and other cubic channels", "design": {"channel": "Ge", "host": "Hf", "guest": "Al", "share": 0.2, "nitrogen": 0}, "what": "one periodic stack of amorphous Hf₀.₈Al₀.₂O₁.₉ and Ge(001), with two interfaces", "formula": "Al8Hf32Ge88O92", "method": "A stack is periodic, with two abrupt interfaces on Ge(001), and has no native oxide, interlayer, hydrogen or fixed charge. The insulator has just enough extra anions to take the electrons of the faces' cut bonds. The insulator was melted and quenched between the faces by the learned potential PET-MAD, with every mass set to 25 u, under restraints that keep the channel whole, its back bonds free of anions, the anions apart and the film unpolarised. Then r²SCAN relaxed it for up to about eight steps at one k-point, with the channel's inner planes held, and lined up the two sides by the potentials at their atoms. The insulator's edges are medians over 6 cells of the glass alone, which PET-MAD quenched and r²SCAN relaxed. They are from PBE0 with 1/ε∞ of exact exchange, in one snapshot of PET-MAD's zero-point and 300 K vibrations. The channel's edges are HSE06's at r²SCAN's lattice, with the valence edge raised as spin–orbit coupling raises r²SCAN's. The code is our DFT code, but for the channel's lattice and spin–orbit shift and the glass's ε∞, which are VASP's.", "check_against_measurements": {"summary": "This method failed its check, against internal photoemission from one group on 12 channels and photoemission from seven groups on silicon. Between channels, a change in the insulator's conduction edge over the channel's valence edge was 0.68 eV off (root mean square), where 0.5 was allowed and predicting no change gives 0.70. A change of insulator was 0.69 eV off for electrons, against 0.64, and 0.87 for holes, against 0.92. Without silica, both were about twice as far off as predicting no change. Against internal photoemission, the conduction edges of insulators other than silica lay 0.5 eV too low on silicon, on average, and 0.5 eV too high on germanium. Barriers for holes were 0.7 eV too high on average, and Al₂O₃'s and HfO₂'s on silicon 0.9 to 2.3 eV too high. Nine of the alloy channels weren't compared, SiGe among them. The channel's gap, which the barrier for electrons subtracts, is unchecked, as are the density, the permittivity and the bonds.", "properties": {}}, "caveats": ["The potential feels no long-range field, and it sets where the ions near the interface end up, and so the interface's dipole. Melting eight pairs again in r²SCAN moved their mean barriers by up to 0.7 eV, and the standard errors leave that out.", "A stack has a gap if r²SCAN gives it over 0.3 eV at its one k-point. The others are averaged in, and the mean is unsound if they are the majority.", "By our own rule, a cell is partly crystallised if its cations' strongest Bragg peak is over half a perfect crystal's. Glassy ones have 0.15 to 0.4 of it, and some lie between.", "The hybrid's gaps of these glasses can miss those of real films by about 2 eV either way. Silica's is 9.9 eV against a measured 8.9 (Afanas'ev and Stesmans, 2000)."], "against_photoemission": "This very pair wasn't compared. In the check's HfO₂ on Ge, the insulator's conduction edge over the channel's valence edge is 0.52 eV above one group's measured value, and the barrier for holes is within 0.1 eV of what follows from that group's gap of the insulator. This design may miss by another amount.", "this_stack": {"electron_barrier_ev": 2.358, "hole_barrier_ev": 3.414, "r2scan_gap_at_one_k_point_ev": 0.752}, "mean_of_all_stacks": {"electron_barrier_ev": 2.818, "hole_barrier_ev": 2.953, "percent_with_a_gap": 90.0}, "partly_crystallised": false, "strongest_bragg_peak_of_the_cations": 0.266, "mean_atom_of_the_channel_faces": {"bonds_to_insulator_anions": 2.062, "bonds_to_insulator_cations": 0.0, "bonds_along_the_face": 0.0, "share_with_under_four_bonds": 0.0}, "largest_force_left_ev_angstrom": 0.111, "quench_ps": 13.8, "structure_from_learned_potential": {"lattice_angstrom": [[11.361, 0.0, 0.0], [0.0, 11.361, 0.0], [0.0, 0.0, 30.11]], "sites_fractional": [["Ge", 0.0139, 0.0433, 0.4818], ["Ge", 0.2384, 0.225, 0.4656], ["Ge", 0.9726, 0.4641, 0.4795], ["Ge", 0.247, 0.7667, 0.4763], ["Ge", 0.4751, 0.9553, 0.4757], ["Ge", 0.764, 0.2651, 0.4696], ["Ge", 0.5144, 0.5219, 0.4775], ["Ge", 0.7277, 0.7299, 0.4746], ["Ge", 0.1202, 0.3719, 0.4263], ["Ge", 0.3801, 0.1076, 0.4253], ["Ge", 0.1125, 0.885, 0.4311], ["Ge", 0.3682, 0.6286, 0.4295], ["Ge", 0.6211, 0.3814, 0.4269], ["Ge", 0.8804, 0.13, 0.4249], ["Ge", 0.6196, 0.8642, 0.4246], ["Ge", 0.8751, 0.6204, 0.4307], ["Ge", 0.0005, 0.2508, 0.3765], ["Ge", 0.2451, 0.9943, 0.3788], ["Ge", 0.9987, 0.7498, 0.3819], ["Ge", 0.2487, 0.5005, 0.3806], ["Ge", 0.5002, 0.247, 0.3802], ["Ge", 0.7487, 0.999, 0.3804], ["Ge", 0.4946, 0.7446, 0.3777], ["Ge", 0.7499, 0.5022, 0.3793], ["Ge", 0.125, 0.125, 0.3302], ["Ge", 0.375, 0.375, 0.3302], ["Ge", 0.125, 0.625, 0.3302], ["Ge", 0.375, 0.875, 0.3302], ["Ge", 0.625, 0.125, 0.3302], ["Ge", 0.875, 0.375, 0.3302], ["Ge", 0.625, 0.625, 0.3302], ["Ge", 0.875, 0.875, 0.3302], ["Ge", 0.0, 0.0, 0.283], ["Ge", 0.25, 0.25, 0.283], ["Ge", 0.0, 0.5, 0.283], ["Ge", 0.25, 0.75, 0.283], ["Ge", 0.5, 0.0, 0.283], ["Ge", 0.75, 0.25, 0.283], ["Ge", 0.5, 0.5, 0.283], ["Ge", 0.75, 0.75, 0.283], ["Ge", 0.125, 0.375, 0.2358], ["Ge", 0.375, 0.125, 0.2358], ["Ge", 0.125, 0.875, 0.2358], ["Ge", 0.375, 0.625, 0.2358], ["Ge", 0.625, 0.375, 0.2358], ["Ge", 0.875, 0.125, 0.2358], ["Ge", 0.625, 0.875, 0.2358], ["Ge", 0.875, 0.625, 0.2358], ["Ge", 0.0, 0.25, 0.1887], ["Ge", 0.25, 0.0, 0.1887], ["Ge", 0.0, 0.75, 0.1887], ["Ge", 0.25, 0.5, 0.1887], ["Ge", 0.5, 0.25, 0.1887], ["Ge", 0.75, 0.0, 0.1887], ["Ge", 0.5, 0.75, 0.1887], ["Ge", 0.75, 0.5, 0.1887], ["Ge", 0.125, 0.125, 0.1415], ["Ge", 0.375, 0.375, 0.1415], ["Ge", 0.125, 0.625, 0.1415], ["Ge", 0.375, 0.875, 0.1415], ["Ge", 0.625, 0.125, 0.1415], ["Ge", 0.875, 0.375, 0.1415], ["Ge", 0.625, 0.625, 0.1415], ["Ge", 0.875, 0.875, 0.1415], ["Ge", 0.999, 0.999, 0.0909], ["Ge", 0.256, 0.2482, 0.0918], ["Ge", 0.0045, 0.498, 0.0959], ["Ge", 0.2463, 0.754, 0.0955], ["Ge", 0.4948, 0.0107, 0.0952], ["Ge", 0.7496, 0.2485, 0.0934], ["Ge", 0.5015, 0.4995, 0.0924], ["Ge", 0.7522, 0.7506, 0.0944], ["Ge", 0.1392, 0.3836, 0.0478], ["Ge", 0.3829, 0.1305, 0.0409], ["Ge", 0.127, 0.8713, 0.0434], ["Ge", 0.3758, 0.636, 0.0505], ["Ge", 0.6362, 0.3812, 0.0443], ["Ge", 0.8722, 0.1255, 0.0439], ["Ge", 0.6258, 0.8899, 0.0531], ["Ge", 0.9069, 0.6494, 0.0513], ["Ge", 0.9963, 0.2711, 0.0059], ["Ge", 0.2806, 0.9732, 0.9978], ["Ge", 0.0464, 0.743, 0.982], ["Ge", 0.2456, 0.5315, 0.0008], ["Ge", 0.5331, 0.2434, 0.9924], ["Ge", 0.7258, 0.0129, 0.9967], ["Ge", 0.4935, 0.7766, 0.0087], ["Ge", 0.7947, 0.5027, 0.0092], ["O", 0.0211, 0.6834, 0.6191], ["O", 0.6622, 0.6456, 0.7088], ["O", 0.6683, 0.4075, 0.7874], ["Hf", 0.6762, 0.3402, 0.6205], ["O", 0.9443, 0.6917, 0.6947], ["Hf", 0.2372, 0.6579, 0.8323], ["O", 0.8627, 0.5016, 0.7208], ["O", 0.1575, 0.5512, 0.7033], ["O", 0.6422, 0.1984, 0.7373], ["O", 0.0229, 0.9485, 0.6161], ["Hf", 0.0039, 0.5286, 0.672], ["O", 0.7631, 0.802, 0.5239], ["O", 0.6333, 0.6623, 0.8819], ["O", 0.0093, 0.3355, 0.8808], ["O", 0.1087, 0.8167, 0.8418], ["O", 0.3137, 0.9325, 0.6714], ["O", 0.501, 0.4416, 0.8552], ["Hf", 0.2735, 0.16, 0.8986], ["O", 0.034, 0.2203, 0.603], ["Hf", 0.9151, 0.8358, 0.6546], ["Hf", 0.4405, 0.0748, 0.6326], ["O", 0.0577, 0.9019, 0.7017], ["Hf", 0.0398, 0.4222, 0.8234], ["Hf", 0.7717, 0.3538, 0.74], ["O", 0.5603, 0.2144, 0.6467], ["O", 0.4717, 0.7852, 0.729], ["O", 0.4475, 0.5275, 0.7155], ["O", 0.0445, 0.0741, 0.7754], ["Al", 0.5388, 0.7472, 0.8462], ["Hf", 0.6693, 0.2259, 0.9001], ["O", 0.8438, 0.4459, 0.6242], ["O", 0.461, 0.1405, 0.5705], ["O", 0.3573, 0.8659, 0.4967], ["O", 0.7995, 0.6255, 0.8054], ["O", 0.5198, 0.6785, 0.6474], ["Hf", 0.658, 0.522, 0.8356], ["O", 0.1152, 0.6018, 0.9802], ["O", 0.3537, 0.2693, 0.857], ["O", 0.8985, 0.733, 0.9655], ["O", 0.9391, 0.7949, 0.7794], ["O", 0.724, 0.3942, 0.8804], ["Hf", 0.4942, 0.274, 0.7102], ["O", 0.05, 0.2032, 0.9591], ["O", 0.3804, 0.7743, 0.8429], ["O", 0.3311, 0.2968, 0.5032], ["O", 0.1114, 0.813, 0.9351], ["O", 0.0232, 0.4938, 0.5352], ["Hf", 0.4599, 0.6144, 0.5883], ["Hf", 0.6248, 0.0345, 0.8175], ["O", 0.5255, 0.3, 0.9356], ["O", 0.3033, 0.3497, 0.6003], ["Hf", 0.1574, 0.0031, 0.6557], ["O", 0.0856, 0.4512, 0.6146], ["O", 0.2292, 0.0267, 0.9458], ["Hf", 0.8731, 0.4211, 0.9144], ["O", 0.3171, 0.6044, 0.778], ["O", 0.5571, 0.4771, 0.6202], ["O", 0.9264, 0.5496, 0.8737], ["Hf", 0.0757, 0.91, 0.7666], ["O", 0.7503, 0.8067, 0.6241], ["O", 0.6748, 0.1638, 0.4954], ["Hf", 0.7482, 0.0528, 0.7165], ["Al", 0.4727, 0.3118, 0.8222], ["O", 0.2897, 0.6198, 0.5965], ["Hf", 0.1227, 0.942, 0.8935], ["O", 0.259, 0.9005, 0.7725], ["O", 0.8396, 0.8093, 0.8796], ["O", 0.2557, 0.5226, 0.8701], ["O", 0.7237, 0.0651, 0.8754], ["O", 0.7196, 0.0399, 0.5772], ["O", 0.6019, 0.7244, 0.972], ["Hf", 0.9368, 0.7064, 0.8376], ["O", 0.1175, 0.1347, 0.8761], ["O", 0.5875, 0.9705, 0.7083], ["O", 0.8642, 0.2037, 0.7207], ["Hf", 0.1797, 0.2866, 0.6418], ["Hf", 0.2723, 0.4549, 0.7346], ["Al", 0.4591, 0.6461, 0.7539], ["Hf", 0.1281, 0.6114, 0.5754], ["O", 0.7598, 0.0104, 0.7795], ["O", 0.1328, 0.1409, 0.4961], ["O", 0.5583, 0.9812, 0.5244], ["O", 0.1549, 0.3595, 0.7776], ["O", 0.8393, 0.2352, 0.9186], ["O", 0.5375, 0.9258, 0.6251], ["O", 0.7656, 0.5436, 0.9513], ["Hf", 0.3695, 0.4168, 0.9052], ["O", 0.4617, 0.4915, 0.5333], ["O", 0.6411, 0.6059, 0.4915], ["O", 0.6059, 0.2971, 0.5623], ["O", 0.2641, 0.1213, 0.6237], ["O", 0.9013, 0.3936, 0.984], ["O", 0.0517, 0.3528, 0.6902], ["Hf", 0.6174, 0.8124, 0.6746], ["O", 0.8137, 0.2421, 0.5933], ["O", 0.1674, 0.704, 0.5204], ["O", 0.2808, 0.2948, 0.9383], ["O", 0.1271, 0.1451, 0.6916], ["Al", 0.6133, 0.1285, 0.5467], ["O", 0.4156, 0.1188, 0.702], ["Hf", 0.4212, 0.3178, 0.5571], ["O", 0.552, 0.6453, 0.8015], ["Al", 0.5687, 0.5443, 0.6768], ["O", 0.424, 0.3303, 0.7684], ["O", 0.6411, 0.1336, 0.9686], ["O", 0.9572, 0.0187, 0.9024], ["Al", 0.9891, 0.1826, 0.9061], ["O", 0.8727, 0.3513, 0.506], ["O", 0.9437, 0.0376, 0.5332], ["Hf", 0.4085, 0.9505, 0.728], ["Hf", 0.6497, 0.8674, 0.5689], ["O", 0.4551, 0.004, 0.7926], ["O", 0.7493, 0.9195, 0.9491], ["O", 0.2876, 0.9913, 0.8662], ["Hf", 0.8172, 0.6778, 0.7392], ["O", 0.5277, 0.7459, 0.5579], ["O", 0.5788, 0.2043, 0.8408], ["O", 0.9238, 0.3439, 0.7862], ["O", 0.3123, 0.3342, 0.6894], ["Al", 0.8175, 0.9574, 0.8978], ["Hf", 0.8919, 0.0804, 0.5945], ["Hf", 0.7415, 0.7211, 0.9344], ["O", 0.7816, 0.8442, 0.7088], ["O", 0.6436, 0.398, 0.6911], ["Al", 0.3483, 0.9202, 0.8217], ["O", 0.3946, 0.8735, 0.9799], ["Hf", 0.9454, 0.3645, 0.5806], ["Hf", 0.0338, 0.2315, 0.7403], ["O", 0.352, 0.5174, 0.9584], ["O", 0.8434, 0.0179, 0.6585], ["O", 0.0764, 0.5966, 0.8118], ["O", 0.596, 0.8856, 0.8473]]}, "structure_after_r2scan": {"lattice_angstrom": [[11.361, 0.0, 0.0], [0.0, 11.361, 0.0], [0.0, 0.0, 30.11]], "sites_fractional": [["Ge", 0.0129, 0.0445, 0.4783], ["Ge", 0.2371, 0.2251, 0.463], ["Ge", 0.9717, 0.4648, 0.4763], ["Ge", 0.2478, 0.7679, 0.4719], ["Ge", 0.4724, 0.9561, 0.4722], ["Ge", 0.7617, 0.2666, 0.4669], ["Ge", 0.5148, 0.5236, 0.4748], ["Ge", 0.7274, 0.7292, 0.4706], ["Ge", 0.1201, 0.3725, 0.4251], ["Ge", 0.3789, 0.1095, 0.4237], ["Ge", 0.1119, 0.8855, 0.4293], ["Ge", 0.3686, 0.6291, 0.428], ["Ge", 0.6189, 0.3821, 0.4259], ["Ge", 0.8787, 0.132, 0.4233], ["Ge", 0.6182, 0.8648, 0.4231], ["Ge", 0.8757, 0.6211, 0.4289], ["Ge", 0.0008, 0.2511, 0.3753], ["Ge", 0.245, 0.9946, 0.3774], ["Ge", 0.9994, 0.7497, 0.3799], ["Ge", 0.2487, 0.5006, 0.3791], ["Ge", 0.5, 0.2472, 0.3788], ["Ge", 0.7484, 0.9989, 0.3791], ["Ge", 0.4946, 0.7444, 0.3762], ["Ge", 0.7492, 0.5019, 0.3782], ["Ge", 0.125, 0.125, 0.3302], ["Ge", 0.375, 0.375, 0.3302], ["Ge", 0.125, 0.625, 0.3302], ["Ge", 0.375, 0.875, 0.3302], ["Ge", 0.625, 0.125, 0.3302], ["Ge", 0.875, 0.375, 0.3302], ["Ge", 0.625, 0.625, 0.3302], ["Ge", 0.875, 0.875, 0.3302], ["Ge", 0.0, 0.0, 0.283], ["Ge", 0.25, 0.25, 0.283], ["Ge", 0.0, 0.5, 0.283], ["Ge", 0.25, 0.75, 0.283], ["Ge", 0.5, 0.0, 0.283], ["Ge", 0.75, 0.25, 0.283], ["Ge", 0.5, 0.5, 0.283], ["Ge", 0.75, 0.75, 0.283], ["Ge", 0.125, 0.375, 0.2358], ["Ge", 0.375, 0.125, 0.2358], ["Ge", 0.125, 0.875, 0.2358], ["Ge", 0.375, 0.625, 0.2358], ["Ge", 0.625, 0.375, 0.2358], ["Ge", 0.875, 0.125, 0.2358], ["Ge", 0.625, 0.875, 0.2358], ["Ge", 0.875, 0.625, 0.2358], ["Ge", 0.0, 0.25, 0.1887], ["Ge", 0.25, 0.0, 0.1887], ["Ge", 0.0, 0.75, 0.1887], ["Ge", 0.25, 0.5, 0.1887], ["Ge", 0.5, 0.25, 0.1887], ["Ge", 0.75, 0.0, 0.1887], ["Ge", 0.5, 0.75, 0.1887], ["Ge", 0.75, 0.5, 0.1887], ["Ge", 0.125, 0.125, 0.1415], ["Ge", 0.375, 0.375, 0.1415], ["Ge", 0.125, 0.625, 0.1415], ["Ge", 0.375, 0.875, 0.1415], ["Ge", 0.625, 0.125, 0.1415], ["Ge", 0.875, 0.375, 0.1415], ["Ge", 0.625, 0.625, 0.1415], ["Ge", 0.875, 0.875, 0.1415], ["Ge", 0.9997, 0.9973, 0.0907], ["Ge", 0.2551, 0.2484, 0.0916], ["Ge", 0.0036, 0.4983, 0.0949], ["Ge", 0.2462, 0.7538, 0.0947], ["Ge", 0.4964, 0.009, 0.0947], ["Ge", 0.7482, 0.2479, 0.0929], ["Ge", 0.5017, 0.4985, 0.0926], ["Ge", 0.7543, 0.7482, 0.0942], ["Ge", 0.1369, 0.3815, 0.0461], ["Ge", 0.3797, 0.1264, 0.0395], ["Ge", 0.1243, 0.8681, 0.041], ["Ge", 0.3761, 0.6335, 0.0497], ["Ge", 0.6337, 0.3789, 0.0424], ["Ge", 0.8706, 0.123, 0.0433], ["Ge", 0.6254, 0.8846, 0.0521], ["Ge", 0.9037, 0.6454, 0.0483], ["Ge", 0.9939, 0.267, 0.0044], ["Ge", 0.2794, 0.9691, 0.9959], ["Ge", 0.0421, 0.737, 0.9801], ["Ge", 0.2451, 0.5298, 0.9999], ["Ge", 0.5315, 0.2368, 0.9916], ["Ge", 0.724, 0.0082, 0.9958], ["Ge", 0.4919, 0.7746, 0.007], ["Ge", 0.7933, 0.4976, 0.0071], ["O", 0.0181, 0.7149, 0.6076], ["O", 0.6621, 0.6402, 0.7028], ["O", 0.6636, 0.3991, 0.7861], ["Hf", 0.6724, 0.3375, 0.6185], ["O", 0.9363, 0.6789, 0.6854], ["Hf", 0.2306, 0.6539, 0.8303], ["O", 0.8582, 0.4919, 0.7202], ["O", 0.1483, 0.5387, 0.7029], ["O", 0.6385, 0.1911, 0.7344], ["O", 0.0214, 0.9565, 0.6128], ["Hf", 0.994, 0.5096, 0.6716], ["O", 0.7621, 0.8032, 0.5196], ["O", 0.629, 0.6568, 0.8791], ["O", 0.0025, 0.3307, 0.8785], ["O", 0.103, 0.8123, 0.8385], ["O", 0.3156, 0.9277, 0.6674], ["O", 0.4967, 0.4369, 0.8529], ["Hf", 0.2672, 0.1568, 0.8967], ["O", 0.0335, 0.2249, 0.5984], ["Hf", 0.9166, 0.8308, 0.6479], ["Hf", 0.4397, 0.0694, 0.6299], ["O", 0.0576, 0.8909, 0.6973], ["Hf", 0.03, 0.4139, 0.8207], ["Hf", 0.7652, 0.3432, 0.7386], ["O", 0.5572, 0.2107, 0.644], ["O", 0.4695, 0.7791, 0.7269], ["O", 0.4431, 0.5235, 0.713], ["O", 0.0386, 0.0613, 0.7709], ["Al", 0.5332, 0.7403, 0.8434], ["Hf", 0.6629, 0.2173, 0.8985], ["O", 0.8428, 0.4455, 0.6236], ["O", 0.4586, 0.1388, 0.5681], ["O", 0.3543, 0.8693, 0.4934], ["O", 0.7894, 0.6251, 0.8], ["O", 0.5135, 0.6752, 0.6443], ["Hf", 0.6548, 0.5156, 0.8337], ["O", 0.1202, 0.6001, 0.9755], ["O", 0.3494, 0.2651, 0.8551], ["O", 0.8987, 0.7221, 0.9584], ["O", 0.9402, 0.781, 0.7738], ["O", 0.7138, 0.3857, 0.8793], ["Hf", 0.49, 0.2683, 0.7081], ["O", 0.0445, 0.1971, 0.9575], ["O", 0.3748, 0.7699, 0.8391], ["O", 0.3307, 0.2946, 0.5011], ["O", 0.107, 0.8114, 0.9335], ["O", 0.021, 0.4961, 0.5319], ["Hf", 0.4561, 0.6143, 0.585], ["Hf", 0.621, 0.0283, 0.8156], ["O", 0.5175, 0.2888, 0.9343], ["O", 0.2988, 0.3486, 0.5976], ["Hf", 0.1569, 0.9968, 0.653], ["O", 0.0782, 0.4586, 0.6124], ["O", 0.23, 0.0212, 0.9431], ["Hf", 0.8643, 0.4139, 0.9121], ["O", 0.3087, 0.5985, 0.7755], ["O", 0.5523, 0.4737, 0.6173], ["O", 0.9045, 0.5389, 0.8673], ["Hf", 0.0746, 0.8984, 0.7625], ["O", 0.7472, 0.8037, 0.6194], ["O", 0.6714, 0.1648, 0.4923], ["Hf", 0.7458, 0.0439, 0.7131], ["Al", 0.4686, 0.3066, 0.8207], ["O", 0.2855, 0.6253, 0.5914], ["Hf", 0.1189, 0.9372, 0.8911], ["O", 0.2568, 0.8952, 0.7686], ["O", 0.832, 0.8047, 0.8756], ["O", 0.2561, 0.5224, 0.8686], ["O", 0.7193, 0.0576, 0.8734], ["O", 0.7185, 0.0402, 0.5735], ["O", 0.5958, 0.721, 0.9686], ["Hf", 0.926, 0.699, 0.8333], ["O", 0.1117, 0.1315, 0.874], ["O", 0.5837, 0.9652, 0.7026], ["O", 0.8599, 0.1946, 0.7181], ["Hf", 0.1788, 0.2801, 0.6388], ["Hf", 0.2672, 0.4474, 0.7335], ["Al", 0.4508, 0.6408, 0.752], ["Hf", 0.1223, 0.6197, 0.5713], ["O", 0.7531, 0.0013, 0.7765], ["O", 0.1326, 0.1396, 0.4928], ["O", 0.5562, 0.9814, 0.5209], ["O", 0.1462, 0.3503, 0.7751], ["O", 0.8335, 0.2292, 0.9166], ["O", 0.5354, 0.9212, 0.6199], ["O", 0.7594, 0.5375, 0.9495], ["Hf", 0.3659, 0.4129, 0.9038], ["O", 0.4624, 0.4899, 0.5305], ["O", 0.6451, 0.6022, 0.487], ["O", 0.6039, 0.2949, 0.5601], ["O", 0.2621, 0.119, 0.6216], ["O", 0.8997, 0.3898, 0.9816], ["O", 0.0443, 0.3395, 0.687], ["Hf", 0.6165, 0.807, 0.6699], ["O", 0.8125, 0.2448, 0.5907], ["O", 0.1653, 0.702, 0.5146], ["O", 0.2693, 0.2945, 0.9349], ["O", 0.1235, 0.1368, 0.689], ["Al", 0.6113, 0.1277, 0.5436], ["O", 0.4128, 0.1136, 0.6993], ["Hf", 0.4192, 0.3169, 0.5549], ["O", 0.5447, 0.6366, 0.7991], ["Al", 0.563, 0.5402, 0.6738], ["O", 0.4204, 0.3236, 0.7665], ["O", 0.6379, 0.1265, 0.9675], ["O", 0.9529, 0.0137, 0.9003], ["Al", 0.9837, 0.177, 0.9046], ["O", 0.8705, 0.3538, 0.5027], ["O", 0.9408, 0.0402, 0.5295], ["Hf", 0.4067, 0.9439, 0.725], ["Hf", 0.6482, 0.8664, 0.5646], ["O", 0.4521, 0.9999, 0.7893], ["O", 0.7496, 0.9144, 0.9482], ["O", 0.2811, 0.9879, 0.8622], ["Hf", 0.8155, 0.673, 0.7335], ["O", 0.5294, 0.7407, 0.5536], ["O", 0.5735, 0.1977, 0.8391], ["O", 0.9155, 0.3316, 0.7839], ["O", 0.3078, 0.3292, 0.6873], ["Al", 0.8142, 0.9508, 0.8961], ["Hf", 0.8901, 0.0824, 0.5912], ["Hf", 0.7366, 0.7153, 0.9319], ["O", 0.7794, 0.8396, 0.7048], ["O", 0.639, 0.3933, 0.6889], ["Al", 0.3442, 0.9166, 0.8185], ["O", 0.3924, 0.8693, 0.9777], ["Hf", 0.943, 0.3678, 0.5776], ["Hf", 0.0289, 0.2206, 0.738], ["O", 0.3524, 0.509, 0.9582], ["O", 0.8378, 0.0157, 0.6542], ["O", 0.0693, 0.5881, 0.8114], ["O", 0.589, 0.8792, 0.8443]]}, "definitions": "The barrier for holes is the channel's valence edge less the insulator's, and that for electrons is the insulator's conduction edge less the channel's. By our own rule, the glass's valence edge passes over one filled level for every 20 anions, which in oxides usually puts it 0.2 to 0.7 eV under the highest, and with nitrogen can put it further. Its conduction edge passes over up to as many empty levels that are spread over fewer than ten atoms.", "run_times": ["r²SCAN and HSE06 on the channel's crystal in our DFT code (8 atoms): 44 s on 16 vCPUs (Intel Xeon).", "melt, quench and vibrations of the glass with PET-MAD, 6 runs (116 atoms): 1,861 to 2,797 s each on 4 vCPUs (AMD EPYC).", "r²SCAN relaxation of the glass in our DFT code, 6 runs (116 atoms): 190 to 754 s each on 16 vCPUs (AMD EPYC, Intel Xeon).", "levels of the glass in our DFT code, once with HSE06 and twice with dielectric-dependent PBE0, 6 runs (116 atoms): 586 to 992 s each on 16 vCPUs (AMD EPYC, Intel Xeon).", "melt and quench of the insulator on the channel with PET-MAD, 10 runs (220 atoms): 719 to 1,246 s each on 16 vCPUs (AMD EPYC, Intel Xeon).", "r²SCAN relaxation of the stack in our DFT code, 10 runs (220 atoms): 280 to 566 s each on 16 vCPUs (AMD EPYC, Intel Xeon)."]}